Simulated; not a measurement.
{"formula": "LaTiO3Br", "space_group": "C2/m", "property": "band gap", "method": {"name": "HSE06, without phonons or spin–orbit coupling, but for the values that name the coupling", "program": "dft"}, "notes": ["HSE06's band edges were sought on its k-mesh, at points where the ground state's bands lie at or near their edges, and where its own levels pointed to a narrower gap. So a place that symmetry doesn't fix is usually taken from those bands, and is only rough.", "Coordinates of k are in the reciprocal axes of the conventional cell."], "structure": {"cell": {"a": 9.858, "b": 4.027, "c": 11.024, "beta": 105.62}, "sites": [["La", "4i", 0.223, 0, 0.2239], ["Ti", "4i", 0.3762, 0, 0.5568], ["O", "4i", 0.1699, 0, 0.4464], ["O", "4i", 0.3455, 0, 0.7167], ["O", "4i", 0.4277, 0, 0.3899], ["Br", "4i", 0.1093, 0, 0.9002]], "relaxed_in": "r²SCAN", "starting_structure": "a calculated one, made by putting other elements into a structure from the Materials Project or the Crystallography Open Database and relaxing it with the learned potential PET-OMat"}, "values": {"band_gap_eV": 4.56, "gap_type": "direct", "valence_top_at": "near k = (0.64, 0, −0.24)", "conduction_bottom_at": "near k = (0.64, 0, −0.24)", "least_direct_gap_eV": 4.56, "band_gap_with_spin_orbit_eV": 4.48}, "ground_state": {"method": "r²SCAN", "program": "dft", "energy_above_hull_meV_per_atom": 23, "band_gap_eV": 3.51, "magnetic_order": "none"}, "notes_on_the_results": {"notes": ["The conduction bands are as low at the zone-boundary point k = (1, 0, −0.5), to within 0.01 eV.", "The gap with spin–orbit coupling is HSE06's, less the 0.08 eV that the coupling takes from the gap in r²SCAN on this structure."], "on_the_method": {"known_error": "In our tests on 35 oxides of early transition metals to which it gave over 4 eV, HSE06's gap was always wider than the measured one, mostly an edge of absorption, by 1.0 eV on average."}}, "run_times": {"this_property": ["HSE06 single point with band energies (12 atoms, 30 k-points, bands at 6 k-points): 20 s on 16 vCPUs (Intel Xeon).", "r²SCAN+SOC single point with band energies (12 atoms, 48 k-points, with a search for the band edges over many further k-points): 20 s on 16 vCPUs (Intel Xeon).", "Together these used 11 vCPU-minutes.", "Of these, the runs added for a study of the band edges with spin–orbit coupling (methods run: r²SCAN+SOC) used 5.3 vCPU-minutes.", "A calculation may also rest on runs that weren't added for it."]}}